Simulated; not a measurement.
{"formula": "MgSO3", "space_group": "R-3", "property": "electric field gradients and quadrupole couplings", "method": {"name": "r²SCAN", "program": "dft", "known_error": "In our tests on 74 crystals, 83 quadrupole couplings of various elements lay typically 10% from the measured ones, and within 25% four times in five, though small ones can be far off."}, "notes": ["The gradients are for atoms at rest. Vzz is the tensor's principal value of largest size. A coupling is the size of eQVzz/h, for the isotope's tabulated quadrupole moment Q (Stone, IAEA, INDC(NDS)-0833, 2021). A site's number counts its element's sites in the structure's order.", "The remaining notes are on the crystal's structure and ground state.", "The gap in r²SCAN is typically 20 to 30% too narrow, by our tests."], "caution": "Some of these results are doubtful; see the notes after them.", "structure": {"cell": {"a": 12.589, "c": 7.743}, "sites": [["Mg", "18f", 0.0439, 0.2721, 0.0852], ["S", "18f", 0.0129, 0.1687, 0.6961], ["O", "18f", 0.0163, 0.7341, 0.3721], ["O", "18f", 0.0402, 0.8551, 0.1191], ["O", "18f", 0.0891, 0.8469, 0.7259]], "relaxed_in": "r²SCAN", "starting_structure": "a calculated one from the Materials Project"}, "values": {"sites": {"Mg": {"Vzz_1e21_V_per_m2": 1.04, "asymmetry": 0.89, "Vzz_axis": "at 71° to its shortest bond (to O)", "isotope": "25Mg", "quadrupole_coupling_size_MHz": 4.99, "highest_NQR_line_MHz": 1.34}, "S": {"Vzz_1e21_V_per_m2": -22.4, "asymmetry": 0.01, "isotope": "33S", "quadrupole_coupling_size_MHz": 37.5, "highest_NQR_line_MHz": 18.8}, "O1": {"Vzz_1e21_V_per_m2": 12.7, "asymmetry": 0.23, "isotope": "17O", "quadrupole_coupling_size_MHz": 7.88, "highest_NQR_line_MHz": 2.34}, "O2": {"Vzz_1e21_V_per_m2": 12.9, "asymmetry": 0.34, "isotope": "17O", "quadrupole_coupling_size_MHz": 8.0, "highest_NQR_line_MHz": 2.35}, "O3": {"Vzz_1e21_V_per_m2": 13.5, "asymmetry": 0.36, "isotope": "17O", "quadrupole_coupling_size_MHz": 8.38, "highest_NQR_line_MHz": 2.45}}}, "ground_state": {"method": "r²SCAN", "program": "dft", "energy_above_hull_meV_per_atom": 76, "magnetic_order": "none"}, "notes_on_the_results": {"notes": ["Where the asymmetry is near 1, Vzz's sign and axis say little.", "The remaining notes are on the crystal's structure and ground state.", "Learned potentials relaxed some other structures of this formula and put them higher, and DFT didn't calculate them, so one may still be lower."]}, "run_times": {"this_property": ["r²SCAN single point with electric field gradients (30 atoms, 5×5×5 k-mesh): 6 s on 16 vCPUs (AMD EPYC)."]}}